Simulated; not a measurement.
{"formula": "Cr3MnGa2", "space_group": "P4mm", "property": "relaxed structure and formation energy", "method": {"name": "r²SCAN", "program": "dft", "known_error": "On magnetic metals in our tests, it missed measured formation enthalpies by 0.08 eV per atom and volumes by 2% on average. Its competing phases and elements may have used any of our builds. Put on one zero, their energies agreed within 0.13 meV per atom in nine of ten, but about one magnetic run in fifty ended in another state."}, "notes": ["A learned potential took the relaxation's first steps, and DFT finished it. No distortion of lower symmetry was looked for, except any that an order of spins or orbitals brings, so the crystal may be unstable against one.", "The hull is built from a list of measured and predicted phases of these elements, in the same method. Most of those were relaxed by a learned potential and then loosely by DFT, which in a few left the potential's cell as it was.", "In our tests the cohesive energies of 22 transition metals missed by 0.4 eV per atom on average, and a compound carries its elements' errors in proportion.", "The states at the Fermi level are averaged over about 0.1 eV.", "A label such as Cr1 counts that element's sites, in the structure's order.", "Our list of phases has no other structure of this formula, so none was compared.", "r²SCAN puts the magnetic metals Cr, Fe and Co too low in energy beside many of their compounds, so one that has been made can seem unstable, most of all where that element is among its competing phases. In our tests, the formation energies of CoSb, Co₂P, Zr₂Co, HfCo₂, FeGe, FeSi and Cr₃Si lay about 0.1 to 0.2 eV per atom above measured ones, but those of Pt's alloys with Cr or Fe (CrPt₃, FePt, FePt₃ and Fe₃Pt) lay about as far below.", "r²SCAN can give a metal moments that are too large, or that the real one lacks, and can choose the wrong order.", "r²SCAN's large moments on Cr made several metals' volumes over 5% too large in our tests."], "caution": "Some of these results are doubtful; see the notes after them.", "structure": {"cell": {"a": 3.088, "c": 8.771}, "sites": [["Cr", "1a", 0, 0, 0], ["Cr", "1a", 0, 0, 0.3425], ["Cr", "1b", 0.5, 0.5, 0.4975], ["Mn", "1b", 0.5, 0.5, 0.8399], ["Ga", "1a", 0, 0, 0.6703], ["Ga", "1b", 0.5, 0.5, 0.1727]], "relaxed_in": "r²SCAN", "before_relaxation": {"source": "a calculated one, made by putting other elements into a structure from the Materials Project or the Crystallography Open Database and relaxing it with the learned potential PET-OMat", "space_group": "P4mm", "cell": {"a": 2.923, "c": 8.666}, "sites": [["Cr", "1a", 0, 0, 0], ["Cr", "1a", 0, 0, 0.3644], ["Cr", "1b", 0.5, 0.5, 0.4987], ["Mn", "1b", 0.5, 0.5, 0.8609], ["Ga", "1a", 0, 0, 0.681], ["Ga", "1b", 0.5, 0.5, 0.1829]]}}, "values": {"formation_energy_eV_per_atom": -0.088, "energy_above_hull_meV_per_atom": 39, "cohesive_energy_eV_per_atom": 3.32, "band_gap_eV": 0.0, "states_at_fermi_level_per_eV_per_atom": 0.54, "unenhanced_sommerfeld_coefficient_mJ_per_K2_per_mol_of_atoms": 1.28, "density_g_per_cm3": 6.96, "volume_Å3_per_atom": 13.94, "magnetic_order": "ferrimagnetic", "kind_of_order_is_decided_in_this_method": false, "net_moment_μB_per_formula_unit": 0.52, "dimensions_of_bonding": 3, "is_polar": true, "nearest_neighbours_Å": {"Cr–Cr": 2.57, "Cr–Mn": 2.6, "Cr–Ga": 2.64, "Mn–Ga": 2.64}, "neighbours": {"Cr1": "4 Mn at 2.60 Å, 5 Ga (4 at 2.66 and 1 at 2.89 Å) and 5 Cr (1 at 3.00 and 4 at 3.09 Å)", "Cr2": "9 Cr (4 at 2.57, 1 at 3.00 and 4 at 3.09 Å) and 5 Ga (4 at 2.64 and 1 at 2.87 Å)", "Cr3": "4 Cr at 2.57 Å, 5 Ga (4 at 2.66 and 1 at 2.85 Å) and 1 Mn at 3.00 Å", "Mn": "5 Cr (4 at 2.60 and 1 at 3.00 Å) and 5 Ga (4 at 2.64 and 1 at 2.92 Å)", "Ga1": "4 Mn at 2.64 Å, 6 Cr (4 at 2.66, 1 at 2.87 and 1 at 2.89 Å) and 4 Ga at 3.09 Å", "Ga2": "9 Cr (4 at 2.64, 4 at 2.66 and 1 at 2.85 Å), 1 Mn at 2.92 Å and 4 Ga at 3.09 Å"}, "shortest_distances_of_other_pairs_Å": {"Mn–Mn": 3.09}, "lowest_mixture_of_other_formulas": [{"formula": "Cr4Ga", "space_group": "I4/m", "share_of_atoms": 0.556, "formation_energy_eV_per_atom": -0.062, "structure_is_from": "Alexandria"}, {"formula": "MnGa", "space_group": "P4/mmm", "share_of_atoms": 0.333, "formation_energy_eV_per_atom": -0.236, "structure_is_from": "the Materials Project"}, {"formula": "CrGa", "space_group": "P4/mmm", "share_of_atoms": 0.111, "formation_energy_eV_per_atom": -0.126, "structure_is_by_analogy": true}], "energy_above_that_mixture_meV_per_atom": 39}, "notes_on_the_results": {"notes": ["In a separate calculation of its elastic constants at 0 K, a strain lowered the structure's energy, so it came out mechanically unstable. These values are for it undistorted.", "The formation energy is relative to antiferromagnetic bcc Cr, antiferromagnetic δ-Mn (lower in r²SCAN than its usual form) and α-Ga.", "The relaxed crystal is itself among the listed phases, one built by analogy with a form of Cr₃MnAl₂.", "The magnetic order is undecided, since the lowest states are too close to rank with confidence."]}, "run_times": {"relaxation_and_ground_state": ["The learned potential PET-OMat, first guess at the structure, which DFT may not use (6 atoms): 11 s on 4 vCPUs (AMD EPYC).", "r²SCAN single point (6 atoms, 128 k-points, spin-polarised): 62 s on 4 vCPUs (AMD EPYC 9R45).", "r²SCAN relaxation (6 atoms, 486 k-points, spin-polarised, 8 steps): 38 s on 4 vCPUs (Intel Xeon 6975P-C).", "r²SCAN single point, 35 runs (spin-polarised): from 8 s (6 atoms, 392 k-points, light settings) to 1.7 min (12 atoms, 196 k-points, light settings) on 4 vCPUs, summing to 16 min.", "r²SCAN single point (12 atoms, 504 k-points, spin-polarised): 15 s on 16 vCPUs (AMD EPYC).", "r²SCAN single point (6 atoms, 968 k-points, spin-polarised): 53 s on 4 vCPUs (Intel Xeon Platinum 8175M).", "r²SCAN relaxation, 7 runs (spin-polarised): from 27 s (6 atoms, 432 k-points, 6 steps) to 4.8 min (12 atoms, 240 k-points, 20 steps) on 4 vCPUs, summing to 10 min.", "r²SCAN relaxation (12 atoms, 216 k-points, spin-polarised, 2 steps): 8 s on 16 vCPUs (AMD EPYC).", "r²SCAN single point with band energies (6 atoms, 968 k-points, bands at 247 k-points, spin-polarised): 85 s on 4 vCPUs (Intel Xeon Platinum 8259CL).", "Together these used 2.1 vCPU-hours."]}}